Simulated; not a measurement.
{"formula": "CaPdBi2", "space_group": "Cmcm", "property": "relaxed structure and formation energy", "method": {"name": "r²SCAN+rVV10", "program": "dft"}, "notes": ["A learned potential took the relaxation's first steps, and DFT finished it. No distortion of lower symmetry was looked for, except any that an order of spins or orbitals brings, so the crystal may be unstable against one.", "The hull is built from a list of measured and predicted phases of these elements, in the same method. Most of those were relaxed by a learned potential and then loosely by DFT, which in a few left the potential's cell as it was.", "In our tests the cohesive energies of 22 transition metals missed by 0.4 eV per atom on average, and a compound carries its elements' errors in proportion.", "Without spin–orbit coupling, which lowers free atoms of Tl, Pb, Bi and Po, the cohesive energy is too high.", "The states at the Fermi level are averaged over about 0.1 eV.", "The formation energy is relative to fcc Ca, fcc Pd (ferromagnetic in r²SCAN+rVV10, unlike the real metal; the moments lower that metal by about 10 meV per Pd atom) and rhombohedral Bi."], "values": {"formation_energy_eV_per_atom": -0.56, "energy_above_hull_meV_per_atom": 78, "cohesive_energy_eV_per_atom": 3.5, "band_gap_eV": 0.0, "states_at_fermi_level_per_eV_per_atom": 0.45, "unenhanced_sommerfeld_coefficient_mJ_per_K2_per_mol_of_atoms": 1.07, "density_g_per_cm3": 9.12, "volume_Å3_per_atom": 25.69, "magnetic_order": "none", "formation_energy_with_spin_orbit_eV_per_atom": -0.537, "band_gap_with_spin_orbit_eV": 0.0, "states_at_fermi_level_with_spin_orbit_per_eV_per_atom": 0.43, "dimensions_of_bonding": 3, "is_polar": false, "nearest_neighbours_Å": {"Pd–Bi": 2.87, "Ca–Pd": 3.21}, "neighbours": {"Ca": "3 Pd (2 at 3.21 and 1 at 3.35 Å) and 10 Bi (4 at 3.37, 4 at 3.57 and 2 at 3.85 Å)", "Pd": "6 Bi (2 at 2.87 and 4 at 2.97 Å) and 3 Ca (2 at 3.21 and 1 at 3.35 Å)", "Bi": "3 Pd (1 at 2.87 and 2 at 2.97 Å), 4 Bi (1 at 3.19, 1 at 3.43 and 2 at 3.46 Å) and 5 Ca (2 at 3.37, 2 at 3.57 and 1 at 3.85 Å)"}, "lowest_mixture_of_other_formulas": [{"formula": "Ca3Pd4Bi8", "space_group": "Pbam", "share_of_atoms": 0.764, "formation_energy_eV_per_atom": -0.562, "structure_is_from": "the Materials Project"}, {"formula": "CaPdBi", "space_group": "Pnma", "share_of_atoms": 0.139, "formation_energy_eV_per_atom": -0.823, "structure_is_from": "the Materials Project"}, {"formula": "Ca11Bi10", "space_group": "I4/mmm", "share_of_atoms": 0.097, "formation_energy_eV_per_atom": -0.98, "structure_is_from": "the Materials Project"}], "energy_above_that_mixture_meV_per_atom": 78}, "structure": {"cell": {"a": 4.333, "b": 11.419, "c": 8.307}, "sites": [["Ca", "4c", 0, 0.0618, 0.25], ["Pd", "4c", 0, 0.7689, 0.25], ["Bi", "8f", 0, 0.364, 0.0434]], "relaxed_in": "r²SCAN+rVV10", "before_relaxation": {"source": "a calculated one from the Alexandria database", "space_group": "Cmcm", "cell": {"a": 4.369, "b": 11.495, "c": 8.496}, "sites": [["Ca", "4c", 0, 0.0627, 0.25], ["Pd", "4c", 0, 0.7679, 0.25], ["Bi", "8f", 0, 0.3629, 0.0451]]}}, "notes_on_the_results": {"notes": ["The values with spin–orbit coupling rest on a further run, with no atom moved. All the others leave it out. In our tests on four compounds of Pb, formation energies lay 0.12 eV per atom below measured enthalpies on average without the coupling, and 0.03 below with it. The coupling's change in the states at the Fermi level is only rough, above all near a band's edge, since its tetrahedra aren't corrected for the bands' curvature.", "Another structure of this formula, one from Alexandria in space group P4/nmm, lies 55 meV per atom below the crystal. That structure has a formation energy of −0.615 eV per atom and 25.7 Å³ per atom, and is listed with 8 atoms in its primitive cell. On its own mesh of k-points, that structure's gap is zero in r²SCAN+rVV10.", "No lower state came from starting with parallel or opposed spins."], "on_the_method": {"known_error": "On compounds with a large volume per atom in our tests, it missed measured formation enthalpies by 0.06 eV per atom and volumes by 1.7% on average. Its competing phases and elements may have used any of our builds. Put on one zero, their energies agreed within 0.13 meV per atom in nine of ten, but about one magnetic run in fifty ended in another state."}}, "run_times": {"relaxation_and_ground_state": ["The learned potential PET-MAD, first guess at the structure, which DFT may not use (8 atoms): 19 s on 4 vCPUs (AMD EPYC).", "r²SCAN+rVV10 single point, 6 runs (8 atoms): from 10 s (192 k-points, light settings) to 43 s (162 k-points, spin-polarised, light settings) on 4 vCPUs, summing to 2.1 min.", "r²SCAN+rVV10 single point, 5 runs: from 14 s (8 atoms, 480 k-points) to 29 s (16 atoms, 96 k-points, spin-polarised, light settings) on 16 vCPUs (Intel Xeon), summing to 99 s.", "r²SCAN+rVV10 relaxation (8 atoms, 240 k-points, 6 steps): 23 s on 16 vCPUs (Intel Xeon).", "r²SCAN+rVV10 single point with band energies (8 atoms, 240 k-points, bands at 193 k-points): 22 s on 16 vCPUs (Intel Xeon).", "r²SCAN+rVV10 single point with density of states (8 atoms, 96 k-points, 768-point k-mesh for the density of states): 30 s on 16 vCPUs (Intel Xeon).", "r²SCAN+rVV10+SOC single point with density of states (8 atoms, 96 k-points, 768-point k-mesh for the density of states): 52 s on 16 vCPUs (Intel Xeon).", "Together these used 70 vCPU-minutes."]}}